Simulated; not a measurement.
{"formula": "Cu5Au7", "space_group": "C2/m", "property": "Mössbauer parameters", "of": {"nucleus": "197Au"}, "method": {"name": "r²SCAN", "program": "dft", "known_error": "Those of linear gold(I) were 11 to 38% too small, and those of square-planar gold(III) up to 1.9 mm/s off, most of all where the measured one is near zero."}, "notes": ["Spin–orbit coupling is left out, which can move the gradients at and beside Au. In our tests it moved some heavy elements' by next to nothing, and Bi's in Bi₂Se₃ by over half."], "caution": "Some of these results are doubtful; see the notes after them.", "structure": {"cell": {"a": 13.93, "b": 2.842, "c": 10.948, "beta": 123.12}, "sites": [["Cu", "2a", 0, 0, 0], ["Cu", "4i", 0.1694, 0, 0.4957], ["Cu", "4i", 0.2834, 0, 0.2816], ["Au", "2d", 0, 0.5, 0.5], ["Au", "4i", 0.0725, 0, 0.7621], ["Au", "4i", 0.3268, 0, 0.9667], ["Au", "4i", 0.3851, 0, 0.7431]], "relaxed_in": "r²SCAN", "starting_structure": "a calculated one from the Alexandria database"}, "values": {"sites": {"Au1": {"isomer_shift_mm_per_s": null, "quadrupole_splitting_mm_per_s": 0.93, "Vzz_1e21_V_per_m2": 8.62, "asymmetry": 0.31, "Vzz_axis": "at 67° to its shortest bond (to Cu)"}, "Au2": {"isomer_shift_mm_per_s": null, "quadrupole_splitting_mm_per_s": 0.51, "Vzz_1e21_V_per_m2": 4.45, "asymmetry": 0.71, "Vzz_axis": "at 47° to its shortest bond (to Cu)"}, "Au3": {"isomer_shift_mm_per_s": null, "quadrupole_splitting_mm_per_s": 0.6, "Vzz_1e21_V_per_m2": 5.19, "asymmetry": 0.72, "Vzz_axis": "at 38° to its shortest bond (to Cu)"}, "Au4": {"isomer_shift_mm_per_s": null, "quadrupole_splitting_mm_per_s": -0.54, "Vzz_1e21_V_per_m2": -4.71, "asymmetry": 0.7, "Vzz_axis": "along b (towards a neighbouring Au)"}}}, "ground_state": {"method": "r²SCAN", "program": "dft", "energy_above_hull_meV_per_atom": 32, "magnetic_order": "none"}, "notes_on_the_results": {"notes": ["The parameters are for atoms at rest. Velocities are for the γ ray of 77.3 keV. The splitting has the sign of eQVzz, for the ground level's tabulated quadrupole moment Q of +547 mb (Stone, IAEA, INDC(NDS)-0833, 2021). A site's number counts its element's sites in the structure's order.", "At Au1 the isomer shift comes out as +0.76 mm/s.", "At Au1, a coarser mesh of k-points changes the quadrupole splitting by 0.06 mm/s.", "At Au2 the isomer shift comes out as −0.02 mm/s.", "At Au2, a coarser mesh of k-points changes the quadrupole splitting by 0.05 mm/s.", "At Au3 the isomer shift comes out as +0.70 mm/s.", "At Au3, a coarser mesh of k-points changes the quadrupole splitting by 0.07 mm/s.", "At Au4 the isomer shift comes out as +1.21 mm/s.", "At Au4, a coarser mesh of k-points changes the quadrupole splitting by 0.07 mm/s.", "By Löwdin's projections in the DFT code, Au1's d orbitals hold 9.76 electrons, and dxy + dx²−y² − (dxz + dyz)/2 − dz² is −0.01, with z along the axis of Vzz; Au3's d orbitals hold 9.77 electrons, and dxy + dx²−y² − (dxz + dyz)/2 − dz² is −0.01, with z along the axis of Vzz; Au4's d orbitals hold 9.76 electrons, and dxy + dx²−y² − (dxz + dyz)/2 − dz² is +0.01, with z along the axis of Vzz. These counts move charge from anions to cations, so they compare only between sites with like neighbours, and to about 0.03 electron. A positive imbalance makes Vzz more positive, but uneven p orbitals, which aren't counted, often outweigh it.", "The isomer shift is against a source in Pt, from the density at the nucleus by a straight line that is fitted to the measured shifts of 12 sites. It misses those by nearly a fifth of their range, so the shift isn't given as a value."]}, "run_times": {"this_property": ["r²SCAN single point with electric field gradients (12 atoms, 1,152 k-points): 64 s on 16 vCPUs (Intel Xeon).", "r²SCAN single point with electric field gradients on a coarser k-mesh as a check (12 atoms, 500 k-points): 74 s on 4 vCPUs (Intel Xeon).", "r²SCAN single point (12 atoms, 500 k-points): 33 s on 16 vCPUs (Intel Xeon).", "Together these used 31 vCPU-minutes."]}}